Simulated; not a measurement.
{"formula": "SrAgAsO4", "space_group": "Cmcm", "property": "point defect", "of": {"defect": "Sr on Ag's site"}, "method": {"name": "HSE06 supercell at one k-point, with the atoms held where r²SCAN left them after a search in PBEsol, and corrected for its size", "program": "VASP 6.6.1, with our DFT code for the band gap and the permittivities, and pydefect 0.10.1 for the correction"}, "notes": ["Charges from +1 to −1 were calculated, in a supercell of 84 atoms whose images lie 9.7 Å apart. There, at one mean-value k-point, away from Γ, VASP relaxed eleven defect structures with PBEsol, and then, with r²SCAN, the best at each charge that the defect held. A relaxation stops, often at its first step in the second functional, once it is predicted to gain under 4 meV more in the first or 8 meV in the second, and that gain is counted. One that runs out of steps may have up to 50 meV left. The size correction (after Kumagai and Oba) uses a static permittivity of 7.4 to 13.7 by axis.", "Only the nearest neighbours are listed, so longer bonds may be left out.", "The remaining notes are on the crystal's structure and ground state.", "r²SCAN puts Cu's and Ag's filled d levels too high, so such a compound's gap is typically 0.8 to 1.5 eV too narrow, and can close."], "caution": "Some of these results are doubtful; see the notes after them.", "values": {"host_band_gap_eV": 3.12, "stable_charges": [1, 0], "transition_levels": [{"charges": "+1/0", "above_valence_band_eV": 3.07, "below_conduction_band_eV": 0.06, "kind": "shallow donor"}]}, "structure": {"cell": {"a": 6.1, "b": 9.677, "c": 7.206}, "sites": [["Ag", "4c", 0, 0.3146, 0.25], ["Sr", "4a", 0, 0, 0], ["As", "4c", 0, 0.647, 0.25], ["O", "8f", 0, 0.2521, 0.5593], ["O", "8g", 0.2231, 0.541, 0.25]], "relaxed_in": "r²SCAN", "starting_structure": "a calculated one, made by putting other elements into a structure from the Materials Project or the Crystallography Open Database and relaxing it with the learned potential PET-OMat"}, "ground_state": {"method": "r²SCAN", "program": "our DFT code", "energy_above_hull_meV_per_atom": 37, "magnetic_order": "none"}, "notes_on_the_results": {"notes": ["VASP then ran HSE06 on three of the defect's structures and on the perfect cell, with the atoms held. Those are the states that were stable in r²SCAN or might become so, and the hybrid hasn't tested any other charge. The valence-band top is the perfect cell's highest level, moved by r²SCAN's step from its k-point to the true top, and the gap of 3.1 eV is HSE06's by our DFT code.", "As the Fermi level rises through the gap, the defect's charge goes from +1 to 0. (+1/0) is shallow: no deeper state of its electron was found, and a hydrogen-like model with a calculated band mass of 0.38 free-electron masses binds it by roughly 0.055 eV. No negative state was found to be stable in the gap (though the crossing (+1/−1) lies only 0.47 eV inside the conduction band).", "Counting from the valence-band top, the study from r²SCAN's energies, in the same gap, has (+1/0) shallow, about 0.055 eV from the conduction-band bottom by a hydrogen-like model.", "At a charge of +1, it has 6 O at 2.44 to 2.75 Å, where Ag had 4 O at 2.31 to 2.58 Å.", "In HSE06 some of the charge is in a band at a charge of 0, so that state is left out.", "At a charge of −1 the extra electrons spread widely from each of the search's usual starting structures that settled in PBEsol, whose conduction band lies too low. So four distorted starting structures were relaxed again at a k-point where that band lies 0.55 eV higher. The lowest structure that kept those electrons localised was relaxed in r²SCAN at the usual k-point, and kept them there too.", "These further numbers aren't settled. A state at a charge of 0 isn't counted, since some of the charge is in a band. If it is counted, then by HSE06's own states, at +1, 0 and −1, (+1/0) lies 0.58 eV inside the conduction band. The energy of so spread an electron depends on the cell. At its one k-point, the perfect crystal's lowest empty level lies 0.82 eV above the conduction-band bottom, and the electron gains up to 0.10 eV by exchange with itself.", "A shallow level's depth isn't the hybrid's own, since the model takes its mass and permittivity from the study in r²SCAN. HSE06 often makes so wide a gap too narrow, by a few tenths of an eV or, in the widest, by over 2 eV, so levels may lie further from one edge or both than is given, and one just inside the true gap may be missed."], "on_the_method": {"known_error": "This sort of defect wasn't checked systematically, but donors' levels deeper than 0.1 eV were 0.3 eV from measured ones on average, and anion vacancies' 0.5 eV."}}, "run_times": {"this_property": ["Our DFT code, r²SCAN single point (14 atoms, 48 k-points): 7 s on 4 vCPUs (Intel Xeon).", "Our DFT code, HSE06 single point with band energies (14 atoms, 48 k-points, bands at 3 k-points): 52 s on 16 vCPUs (AMD EPYC).", "Our DFT code, r²SCAN single point with band energies (14 atoms, 90 k-points, bands at 4 k-points): 12 s on 4 vCPUs (Intel Xeon).", "Our DFT code, r²SCAN DFPT Γ-point phonons, permittivity and Born charges with their ground state (14 atoms, 72 k-points, further k-points of its own for the field's response): 6.0 min on 4 vCPUs (AMD EPYC 7R43).", "pydefect, finite-size charge corrections, 13 runs: 2 to 3 s each on 4 vCPUs, summing to 36 s.", "Its runs, timed or not, include those on the perfect crystal, and the semilocal search for the defect's structures."]}}